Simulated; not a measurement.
{"formula": "Ca3Pd2", "space_group": "R-3", "property": "phonon-limited electrical resistivity", "method": {"name": "Harmonic phonons and their coupling to the electrons by linear response in r²SCAN, without spin–orbit coupling, and then the Boltzmann equation, whose result our own script scales to the converged plasma energy", "program": "dft", "known_error": "In our tests it gave 0.35 to 1.6 times the measured resistivities of 37 compounds, and typically 0.85 times."}, "notes": ["The mesh of phonons stands for a supercell 12 Å wide. The electrons' smearing of 0.4 eV, with which the phonons were calculated, can hide a weak charge-density wave. For the sums over the Fermi surface, the phonons and their coupling were interpolated onto a much denser mesh.", "The resistivity that is given without an axis is the inverse of the conductivity's mean over directions, the mean free path is a mean too, and the plasma energy a root mean square.", "In our tests on 20 superconductors, λ in r²SCAN was typically 1.5 times the value inferred from experiment."], "caution": "Some of these results are doubtful; see the notes after them.", "values": {"resistivity_300K_microohm_cm": 20, "resistivity_by_axis_300K_microohm_cm": {"a": 24, "c": 15}, "resistivity_rise_300K_percent_per_K": 0.35, "resistivity_77K_microohm_cm": 3.9, "resistivity_of_8nm_wire_along_best_of_three_axes_300K_microohm_cm": 46, "current_weighted_mean_free_path_300K_nm": 17, "drude_lifetime_300K_fs": 33, "electronic_thermal_conductivity_by_wiedemann_franz_300K_W_per_m_K": 36, "plasma_energy_eV": 2.7, "plasma_energy_by_axis_eV": {"a": 2.5, "c": 3.1}, "root_mean_square_fermi_speed_1e6_m_per_s": 0.44, "states_of_both_spins_at_fermi_level_per_eV_per_atom": 0.37, "electron_phonon_coupling_lambda": 0.13, "transport_electron_phonon_coupling": 0.13, "phonon_energy_below_which_half_of_the_transport_coupling_lies_meV": 10, "phonon_energy_below_which_half_of_the_resistivity_at_77K_lies_meV": 8.9}, "structure": {"cell": {"a": 8.924, "c": 16.886}, "sites": [["Ca", "3a", 0, 0, 0], ["Ca", "6c", 0, 0, 0.2036], ["Ca", "18f", 0.0119, 0.2616, 0.5933], ["Pd", "18f", 0.0213, 0.6093, 0.5657]], "relaxed_in": "r²SCAN", "starting_structure": "a calculated one from the Materials Project"}, "ground_state": {"method": "r²SCAN", "program": "dft", "energy_above_hull_meV_per_atom": 0, "magnetic_order": "none"}, "notes_on_the_results": {"notes": ["In μΩ cm, the resistivity is 1207 times the transport coupling, λ_tr, over the square of the plasma energy in eV, times 0.98 for how fully 300 K excites the phonons, and times 0.96 for the rest: the current favours the states that scatter least, and the bands change within kT of the Fermi level. The rise with temperature and the value at 77 K are by Ziman's formula, which at 77 K lay 10 to 80% above the full Boltzmann equation in our tests.", "The wire is a square one along c, the best of three directions at right angles, whose walls scatter every electron diffusely. Wires in other directions may differ: in our two tests on cubic metals, they gave up to 7% more in NiAl, and about twice as much in ReO₃.", "The mean free path isn't scaled to the converged plasma energy, and its convergence with the mesh for the Fermi surface wasn't checked. With an eighth of the points on the mesh for the Fermi surface, the resistivity comes out within 1%, and the wire's differs by under 1%. The full mesh's density of states is within 3% of the converged one. The phonons' own mesh wasn't refined. At q = (0, 0, 1.5) and q = (0.5, 0, 0.5) in the reciprocal axes of the cell that is given, where a distortion would double the primitive cell, the phonons are merely interpolated, so an instability there could be missed."]}, "run_times": {"this_property": ["r²SCAN single point (15 atoms, 3×3×3 k-mesh): 13 s on 4 vCPUs (Intel Xeon).", "r²SCAN single point (15 atoms, 324 k-points): 12 s on 16 vCPUs (AMD EPYC).", "r²SCAN relaxation (15 atoms, 5×5×5 k-mesh, 2 steps): 9 s on 16 vCPUs (AMD EPYC).", "r²SCAN DFPT electron–phonon coupling with its ground state, Boltzmann resistivity and Eliashberg equations (15 atoms, 108 k-points, 4-point q-mesh, 2,048-point fine k- and q-mesh): 92 min on 60 vCPUs (Intel Xeon).", "Together these used 92 vCPU-hours."]}}